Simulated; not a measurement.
{"formula": "ZnMnGa4S8", "space_group": "C2", "property": "band gap", "method": {"name": "HSE06, without phonons or spin–orbit coupling", "program": "dft", "known_error": "In our tests on eight chalcogenides of divalent manganese, HSE06 missed the measured gap by 0.3 eV on average, and was about 1 eV too narrow in the one oxide."}, "notes": ["Whether the gap is direct is judged in the zone of the magnetic cell, which is twice as large as the crystal's primitive cell and folds its bands.", "Excitations within a partly filled d shell can absorb light far below this gap.", "The remaining notes are on the crystal's structure and ground state.", "r²SCAN can choose the wrong magnetic order, or give one to a crystal that really has none."], "structure": {"cell": {"a": 7.604, "b": 10.358, "c": 7.605, "beta": 90.03}, "sites": [["Zn", "2a", 0, 0, 0], ["Mn", "2b", 0, 0.4992, 0.5], ["Ga", "2a", 0, 0.4989, 0], ["Ga", "2b", 0, 1.0004, 0.5], ["Ga", "4c", 0.2493, 0.2497, 0.7534], ["S", "4c", 0.001, 0.8708, 0.7453], ["S", "4c", 0.0039, 0.3673, 0.2401], ["S", "4c", 0.241, 0.1322, 0.4994], ["S", "4c", 0.2445, 0.6283, 0.9959]], "relaxed_in": "r²SCAN", "starting_structure": "a guess, made by putting other elements into another crystal's structure, and relaxing or resizing it with learned potentials"}, "values": {"band_gap_eV": 3.39, "gap_type": "direct", "least_direct_gap_eV": 3.39}, "ground_state": {"method": "r²SCAN", "program": "dft", "energy_above_hull_meV_per_atom": 1, "band_gap_eV": 2.57, "magnetic_order": "antiferromagnetic"}, "run_times": {"this_property": ["HSE06 single point with band energies (28 atoms, 18 k-points, bands at 8 k-points, spin-polarised): 2.3 min on 32 vCPUs (AMD EPYC)."]}}